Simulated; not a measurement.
{"formula": "YCu2Sn2", "space_group": "P4/nmm", "property": "orbital make-up of the electronic states", "method": {"name": "r²SCAN, with Löwdin's projections of the states", "program": "our DFT code", "known_error": "In our tests on 61 crystals, our DFT code and VASP agreed within 0.05 eV on a centre and 1 point on a share nine times in ten, but another choice of orbitals often changes a share by 10 to 60% of itself, and typically moves a centre by 0.1 eV, or by 0.3 for an early metal's d and 0.7 for a metal's p."}, "notes": ["Our DFT code projects the states on free atoms' orbitals, made orthogonal by Löwdin's method, and our own script averages over energy, so counts and shares are approximate.", "A shell's centre is the mean energy of the middle 80% of its filled states, over all its element's atoms, and its marks are the means around their 10% and 90% points. Its count includes its share of the bonds, so a formally empty shell has one too.", "Energies are from the Fermi level, and states are counted down to −12 eV, or −17 for Y 4d, Sn 5s and Sn 5p. A shell may have gaps between its marks, so its centre is a mean and needn't be a level. Weight in a distant band can pull a mark far out, and the centre too.", "Densities of states are of both spins, and are converged to about 5%, except beside narrow peaks and in dips. Those at the Fermi level are averaged over about 0.1 eV, so beside a steep edge they take in its tail.", "The rest of the states lies in shells that aren't named, such as most elements' outer s, or in no orbital, as between the atoms. Most metals' empty p shells aren't projected on, so their neighbours' counts and shares take in part of that weight.", "The d shell of Y is wide enough to take in part of the neighbours' states, so its weight in the filled states and at the Fermi level can be too high.", "These states are calculated without spin–orbit coupling, which would split Sn 5p.", "The remaining notes are on the crystal's structure and ground state.", "r²SCAN puts grey tin, the reference for Sn, about 0.1 eV per atom too far below white tin, the metal (against the real difference in Mehl et al., arXiv:2010.07168). So a metal's formation energy can be about 0.1 eV too high for each Sn atom, as our fit to measured intermetallics also finds, with a wide scatter. That changes its energy above the hull only where elemental Sn is a competing phase."], "caution": "The crystal's structure or ground state is in some doubt; see the notes after the results.", "values": {"filled_shells": {"Y 4d": {"electrons_per_atom": 2.1, "centre_eV": -2.32, "lower_mark_eV": -6.9, "upper_mark_eV": -0.4}, "Cu 3d": {"electrons_per_atom": 9.7, "centre_eV": -3.52, "lower_mark_eV": -4.3, "upper_mark_eV": -2.6}, "Sn 5s": {"electrons_per_atom": 1.4, "centre_eV": -7.92, "lower_mark_eV": -10.3, "upper_mark_eV": -2.7}, "Sn 5p": {"electrons_per_atom": 3.2, "centre_eV": -3.29, "lower_mark_eV": -6.6, "upper_mark_eV": -0.8}}, "states_at_the_fermi_level_per_eV_per_atom": 0.3, "mean_states_per_eV_per_atom_in_ranges_from_the_fermi_level": {"−1.5 to 0 eV": 0.42, "−0.3 to 0 eV": 0.38, "0 to 0.3 eV": 0.32, "0 to 1.5 eV": 0.28}, "shares_at_the_fermi_level_percent": {"Sn 5p": 40, "Y 4d": 32, "Cu 3d": 12, "Sn 5s": 7, "the rest": 9}, "states_at_the_fermi_level_per_eV_per_atom_of_its_element": {"Y 4d": 0.49, "Cu 3d": 0.09, "Sn 5s": 0.053, "Sn 5p": 0.3}}, "structure": {"origin_choice": 2, "cell": {"a": 4.342, "c": 10.741}, "sites": [["Y", "2c", 0.25, 0.25, 0.235], ["Cu", "2a", 0.75, 0.25, 0], ["Cu", "2c", 0.25, 0.25, 0.6394], ["Sn", "2b", 0.75, 0.25, 0.5], ["Sn", "2c", 0.25, 0.25, 0.8703]], "relaxed_in": "r²SCAN", "starting_structure": "a calculated one from the Materials Project"}, "ground_state": {"method": "r²SCAN", "program": "our DFT code", "energy_above_hull_meV_per_atom": 48, "magnetic_order": "none"}, "notes_on_the_results": {"notes": ["Within 1.5 eV of the Fermi level the density of states, per eV and atom and averaged over about 0.1 eV, is highest (0.62) at the upper end of that range. Within 1.5 eV of the Fermi level it is lowest (0.074) at +0.75 eV.", "The remaining notes are on the crystal's structure and ground state.", "Learned potentials relaxed some other structures of this formula and put them higher, and DFT didn't calculate them, so one may still be lower."]}, "run_times": {"this_property": ["Our DFT code, r²SCAN single point with density of states (10 atoms, 256 k-points, 1,350-point k-mesh for the density of states): 17 s on 16 vCPUs (AMD EPYC)."]}}